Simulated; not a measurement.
{"formula": "Sr2Pb2EuCu3O8", "space_group": "P4/mmm", "property": "relaxed structure and formation energy", "method": {"name": "r²SCAN+U (U = 3 eV on Cu)", "program": "dft", "known_error": "On oxides, oxysalts and halides of mono- and divalent Cu in our tests, each left out of the fit of its elements' energies, it missed measured formation enthalpies by 0.02 eV per atom on average. Its competing phases and elements may have used one too. Put on one zero, their energies agreed within 0.13 meV per atom in nine of ten, but about one magnetic run in fifty ended in another state."}, "notes": ["A learned potential took the relaxation's first steps, and DFT finished it. No distortion of lower symmetry was looked for, except any that an order of spins or orbitals brings, so the crystal may be unstable against one.", "The values with spin–orbit coupling rest on a further run, with no atom moved and the spins started along c. All the others leave it out. In our tests on four compounds of Pb, formation energies lay 0.12 eV per atom below measured enthalpies on average without the coupling, and 0.03 below with it.", "The hull is built from a list of measured and predicted phases of these elements, in the same method. Most of those were relaxed by a learned potential and then loosely by DFT, which in a few left the potential's cell as it was.", "The energies of the metals with a U, and of O₂, F₂ and Cl₂, each have a shift that is fitted to measured formation enthalpies.", "A label such as Cu1 counts that element's sites, in the structure's order.", "Our list of phases has no other structure of this formula, so none was compared.", "r²SCAN puts Eu's filled 4f levels too high, which narrows the gap of a compound of divalent Eu or closes it, and its volume can be 5% too small. It also binds trivalent Eu too weakly, by about 0.6 eV for each Eu atom beyond its usual error, in our test against measurement.", "Its gap is called direct or indirect in the zone of the magnetic cell, which is twice as large as the crystal's primitive cell and folds its bands.", "Beside the open 4f shell of trivalent Ce, Eu or Yb, the gap in r²SCAN+U usually opens at the 4f levels, and was 4 to 8 times too narrow in our tests on five oxides.", "r²SCAN+U can choose the wrong magnetic order, or give one to a crystal that really has none.", "Where Cu is beyond divalent, the gap and the moments can be false: r²SCAN with a U gave both to LaCuO₃, whose films are paramagnetic metals (Wang et al., arXiv:2504.07369, 2025)."], "caution": "Some of these results are doubtful; see the notes after them.", "structure": {"cell": {"a": 3.822, "c": 15.867}, "sites": [["Sr", "2g", 0, 0, 0.2209], ["Pb", "2h", 0.5, 0.5, 0.3868], ["Eu", "1a", 0, 0, 0], ["Cu", "1b", 0, 0, 0.5], ["Cu", "2h", 0.5, 0.5, 0.1073], ["O", "2g", 0, 0, 0.3828], ["O", "2h", 0.5, 0.5, 0.2515], ["O", "4i", 0, 0.5, 0.0948]], "relaxed_in": "r²SCAN+U (U = 3 eV on Cu)", "before_relaxation": {"source": "a calculated one from the Materials Project", "space_group": "P4/mmm", "cell": {"a": 3.844, "c": 16.123}, "sites": [["Sr", "2g", 0, 0, 0.2222], ["Pb", "2h", 0.5, 0.5, 0.3881], ["Eu", "1a", 0, 0, 0], ["Cu", "1b", 0, 0, 0.5], ["Cu", "2h", 0.5, 0.5, 0.1089], ["O", "2g", 0, 0, 0.3847], ["O", "2h", 0.5, 0.5, 0.2529], ["O", "4i", 0, 0.5, 0.0975]]}}, "values": {"formation_energy_eV_per_atom": -1.88, "energy_above_hull_meV_per_atom": 6, "band_gap_eV": 0.21, "gap_is_direct": true, "least_direct_gap_eV": 0.21, "density_g_per_cm3": 7.59, "volume_Å3_per_atom": 14.49, "magnetic_order": "antiferromagnetic", "kind_of_order_is_decided_in_this_method": true, "net_moment_μB_per_formula_unit": 0.0, "formation_energy_with_spin_orbit_eV_per_atom": -1.855, "band_gap_with_spin_orbit_eV": 0.15, "dimensions_of_bonding": 3, "is_polar": false, "nearest_neighbours_Å": {"Cu–O": 1.86, "Pb–O": 2.15, "Eu–O": 2.43, "Sr–O": 2.57}, "neighbours": {"Sr": "9 O (1 at 2.57, 4 at 2.75 and 4 at 2.77 Å)", "Pb": "5 O (1 at 2.15 and 4 at 2.70 Å)", "Eu": "8 O at 2.43 Å [EuO₈ cube]", "Cu1": "2 O at 1.86 Å (180° apart)", "Cu2": "5 O (4 at 1.92 and 1 at 2.29 Å) [CuO₅ square pyramid]", "O1": "1 Cu at 1.86 Å, 1 Sr at 2.57 Å and 4 Pb at 2.70 Å", "O2": "1 Pb at 2.15 Å, 1 Cu at 2.29 Å (Pb–O–Cu 180°) and 4 Sr at 2.75 Å", "O3": "2 Cu at 1.92 Å (168° apart), 2 Eu at 2.43 Å and 2 Sr at 2.77 Å"}, "shortest_distances_of_other_pairs_Å": {"Eu–Cu": 3.19, "Pb–Cu": 3.25, "Sr–Cu": 3.25, "Cu–Cu": 3.4, "Sr–Eu": 3.51, "Pb–Pb": 3.59, "Sr–Pb": 3.77, "Sr–Sr": 3.82, "Eu–Eu": 3.82}, "lowest_mixture_of_other_formulas": [{"formula": "SrCuO2", "space_group": "Cmcm", "share_of_atoms": 0.5, "formation_energy_eV_per_atom": -1.993, "structure_is_from": "the Materials Project"}, {"formula": "PbO", "space_group": "P4/nmm", "share_of_atoms": 0.25, "formation_energy_eV_per_atom": -1.322, "structure_is_from": "the Materials Project"}, {"formula": "EuCuO2", "space_group": "R-3m", "share_of_atoms": 0.25, "formation_energy_eV_per_atom": -2.239, "structure_is_from": "the Materials Project"}], "energy_above_that_mixture_meV_per_atom": 6}, "notes_on_the_results": {"notes": ["The formation energy is relative to fcc Sr (ferromagnetic in r²SCAN, unlike the real metal; the moments lower it by about 8 meV per atom), fcc Pb, distorted bcc Eu (antiferromagnetic in r²SCAN), Cu's fitted energy and O₂'s fitted energy.", "The relaxed crystal is itself among the listed phases, one from the Materials Project, and the Materials Project or the COD lists a sample in its space group.", "Its Eu has a moment of about 6 μB, which marks it as trivalent, or nearly so. The real trivalent ion has no moment in its ground state, since its orbital moment, which is left out here, cancels its spin. r²SCAN+U also puts its one empty majority-spin 4f level at or just above the Fermi level, which closes any real gap or makes it far too narrow.", "Occupations of the d shells' natural orbitals, out of 1 for each spin, with U = 3 eV on Cu: Cu1, 1.00 × 2, 0.99 × 2, 0.86 in both spins; Cu2, majority 1.00 × 2, 0.99, 0.98, 0.97 and minority 1.00 × 2, 0.99, 0.97, 0.43.", "The electrons with a U may settle in several states, and this is the lowest that a search found in this cell.", "Its band edges weren't searched for again with spin–orbit coupling, so its gap with that may be too wide. Spin–orbit coupling changes the gap little, and narrows the direct gaps little on average, so the bands are taken not to be inverted by it."]}, "run_times": {"relaxation_and_ground_state": ["r²SCAN+U single point, 9 runs (spin-polarised): from 16 s (16 atoms, 36 k-points) to 43 s (32 atoms, 16 k-points, light settings) on 4 vCPUs (AMD EPYC), summing to 4.4 min.", "r²SCAN+U single point, 8 runs (spin-polarised): from 21 s (32 atoms, 72 k-points, light settings) to 73 s (32 atoms, 100 k-points) on 16 vCPUs (AMD EPYC), summing to 4.9 min.", "r²SCAN+U search for the lowest filling of the orbitals, 2 runs (spin-polarised, light settings): 36 s (32 atoms, 9 k-points) and 73 s (16 atoms, 16 k-points) on 4 vCPUs (AMD EPYC).", "r²SCAN+U relaxation, 3 runs (spin-polarised): from 27 s (16 atoms, 196 k-points, 6 steps) to 71 s (32 atoms, 50 k-points, 6 steps) on 16 vCPUs (AMD EPYC), summing to 2.6 min.", "r²SCAN+U single point with band energies, 3 runs (32 atoms, spin-polarised): from 30 s (32 k-points, bands at 9 k-points) to 1.7 min (100 k-points, bands at 41 k-points) on 16 vCPUs (AMD EPYC), summing to 3.2 min.", "r²SCAN+U+SOC single point with band energies (32 atoms, 32 k-points, bands at 9 k-points): 7.7 min on 16 vCPUs (AMD EPYC).", "Together these used 5.3 vCPU-hours."]}}